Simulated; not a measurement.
{"series": "Adatoms on Cu(100) with Au in a quarter of its top layer", "what_changes": "the adatom", "about": "These values are gathered from the members' own records, and the series may have further members that aren't given here. A pair of members is compared in the methods that have both. The methods disagree on it if two put it in opposite orders, each by more than any stated margin, and it's otherwise too close to tell if one is within that margin. Signs are counted likewise. A percentage is null where the mean size is within the margin. Agreement between methods doesn't show that they're right.", "quantities": [{"quantity": "adsorption energy, in eV", "methods_and_checks": ["Plane-wave PAW in the DFT code. Sites and paths were searched on a learned potential that was corrected to each member's first method, and were converged in every semilocal one, while any hybrid's values are single points. An adsorption energy is from the clean slab and the free atom, and is negative where the atom binds. Against 26 measured adsorption energies of metal atoms, nearly all on metals, r²SCAN+rVV10's median error is 26% (0.53 eV; always guessing the measured median gives 15%), and it binds too strongly in 21. That misses our mark of 10%."], "members": [{"member": "Co", "r²SCAN+rVV10": -3.318, "PBEsol": -3.605, "RPBE": -2.517}, {"member": "Cu", "r²SCAN+rVV10": -3.298, "PBEsol": -3.261, "RPBE": -2.385}, {"member": "Mo", "note": "Its own record lists a doubt, and the adatom is only metastable on the surface. A rearranged structure has an adsorption energy of -3.22 eV in r²SCAN+rVV10.", "r²SCAN+rVV10": -2.634, "PBEsol": -3.103, "RPBE": -2.127}, {"member": "Ru", "note": "Its own record lists a doubt, and the adatom is only metastable on the surface. A rearranged structure has an adsorption energy of -4.56 eV in r²SCAN+rVV10.", "r²SCAN+rVV10": -3.669, "PBEsol": -4.322, "RPBE": -2.995}], "agreement": {"margin": 0.02, "all methods": {"on_each_member's_sign": {"agree": 4, "disagree": 0}, "on_each_pair's_order": {"agree": 5, "disagree": 0, "too_close_to_tell": 1}}, "PBEsol against r²SCAN+rVV10": {"on_each_member's_sign": {"agree": 4, "disagree": 0}, "on_each_pair's_order": {"agree": 5, "disagree": 0, "too_close_to_tell": 1}, "mean_difference": -0.343, "mean_absolute_difference_as_percent_of_the_mean_size": 11.2, "mean_absolute_difference_in_changes_between_members_as_percent_of_their_mean_size": 72.1}, "RPBE against r²SCAN+rVV10": {"on_each_member's_sign": {"agree": 4, "disagree": 0}, "on_each_pair's_order": {"agree": 5, "disagree": 0, "too_close_to_tell": 1}, "mean_difference": 0.724, "mean_absolute_difference_as_percent_of_the_mean_size": 22.4, "mean_absolute_difference_in_changes_between_members_as_percent_of_their_mean_size": 43.0}}}, {"quantity": "barrier for hopping, in the easiest direction, in eV", "methods_and_checks": ["Plane-wave PAW in the DFT code. Sites and paths were searched on a learned potential that was corrected to each member's first method, and were converged in every semilocal one, while any hybrid's values are single points. A barrier for hopping is the highest saddle on the lowest route that was found from the adatom's lowest site to a copy of it, less that site's energy. On flat faces, mostly of metals, r²SCAN+rVV10's barriers have a median error of 26% against 87 measurements, which misses our mark of 20%. No strained, capped, alloyed or partly covered metal was among them."], "members": [{"member": "Cu", "r²SCAN+rVV10": 0.633, "PBEsol": 0.643, "RPBE": 0.522}, {"member": "Mo", "note": "Its own record lists a doubt, and the adatom is only metastable on the surface. A rearranged structure has an adsorption energy of -3.22 eV in r²SCAN+rVV10.", "r²SCAN+rVV10": 0.413, "PBEsol": 0.542, "RPBE": 0.453}, {"member": "Ru", "note": "Its own record lists a doubt, and the adatom is only metastable on the surface. A rearranged structure has an adsorption energy of -4.56 eV in r²SCAN+rVV10.", "r²SCAN+rVV10": 0.596, "PBEsol": 0.775, "RPBE": 0.651}], "agreement": {"margin": 0.02, "all methods": {"on_each_member's_sign": {"agree": 3, "disagree": 0}, "on_each_pair's_order": {"agree": 2, "disagree": 1}}, "PBEsol against r²SCAN+rVV10": {"on_each_member's_sign": {"agree": 3, "disagree": 0}, "on_each_pair's_order": {"agree": 2, "disagree": 1}, "mean_difference": 0.106, "mean_absolute_difference_as_percent_of_the_mean_size": 19.4, "mean_absolute_difference_in_changes_between_members_as_percent_of_their_mean_size": 76.8}, "RPBE against r²SCAN+rVV10": {"on_each_member's_sign": {"agree": 3, "disagree": 0}, "on_each_pair's_order": {"agree": 2, "disagree": 1}, "mean_difference": -0.00533, "mean_absolute_difference_as_percent_of_the_mean_size": 12.5, "mean_absolute_difference_in_changes_between_members_as_percent_of_their_mean_size": 75.5}}}]}